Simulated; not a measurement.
{"formula": "CaPdF4", "space_group": "I4/mcm", "property": "point defect", "of": {"defect": "Ca vacancy"}, "method": {"name": "r²SCAN supercell at one k-point, searched from several starting structures in PBEsol, corrected for its size, and set against HSE06's band edges", "program": "VASP 6.6.1, with our DFT code for the band edges and the permittivity, and pydefect 0.10.1 for the correction"}, "notes": ["Charges from +2 to −2 were calculated, in a supercell of 60 atoms whose images lie 10.2 Å apart. There, at one mean-value k-point, away from Γ, VASP relaxed 20 defect structures with PBEsol, and then, with r²SCAN, the best at each charge that the defect held. A relaxation stops, often at its first step in the second functional, once it is predicted to gain under 4 meV more in the first or 8 meV in the second, and that gain is counted. One that runs out of steps may have up to 50 meV left. The size correction (after Kumagai and Oba) uses a static permittivity of 5.9 to 6.7 by axis.", "The remaining notes are on the crystal's structure and ground state.", "In our tests on compounds of Rh, Ir, Pd, Pt or Au with oxygen or a halogen, the gap in r²SCAN was typically 30 to 50% narrower than HSE06's, which may itself be too wide."], "caution": "Some of these results are doubtful; see the notes after them.", "values": {"stable_charges": null, "transition_levels": null, "formation_energy_with_fermi_level_at_valence_band_top_eV": null, "formation_energy_with_fermi_level_in_mid_gap_eV": null}, "structure": {"cell": {"a": 5.529, "c": 10.53}, "sites": [["Ca", "4a", 0, 0, 0.25], ["Pd", "4d", 0, 0.5, 0], ["F", "16l", 0.1766, 0.6766, 0.136]], "relaxed_in": "r²SCAN", "starting_structure": "a calculated one from the Materials Project"}, "ground_state": {"method": "r²SCAN", "program": "our DFT code", "energy_above_hull_meV_per_atom": 8, "magnetic_order": "none"}, "notes_on_the_results": {"notes": ["The band edges are HSE06's, by our DFT code, 3.4 eV apart. Aligned by the mean electrostatic potential, HSE06's valence-band top lies 1.12 eV below r²SCAN's, and its conduction-band bottom 0.89 eV above r²SCAN's, whose gap is 1.43 eV with the supercell's settings. Unless it is said below, a deep level stays put while those edges move, so its depth changes by that edge's shift.", "The defect's levels aren't settled, since at a charge of +1 a run didn't finish or didn't settle.", "The study goes on without counting those runs of the defect, so none of the numbers below is settled. That leaves no calculated state at a charge of +1, though one there may be stable. It may lie far lower, so any formation energy below may be far too high, and any charge beyond those that were calculated is a guess. As the Fermi level rises through the gap, the defect's charge goes from 0 to −1, then −2. (0/−1) isn't settled: at a charge of 0, a further hole may well be held like the one before it, but this method can't show by how much. (−1/−2) lies 2.17 eV above the valence-band top and 1.26 eV below the conduction-band bottom: its hole traps itself on a single Pd (one with 4 F neighbours). That comes from the closed shell's own orbital, counted from the band edge, which avoids the self-interaction that spreads such a carrier. This level moves with that edge, so HSE06's shift is no part of its depth. It isn't known whether the defect can turn positive.", "At a charge of −2, its 8 nearest F (at first 2.36 Å away) move about 0.25 Å outwards. At a charge of −1 the defect has the trapped hole. 84% of its orbital is on one Pd. The Pd's 4 bonds to F, of 1.94 to 2.00 Å, shorten by 0.04 Å. Farther out, two F at 2.85 to 2.87 Å move most, by 0.20 to 0.25 Å.", "Formation energy, not settled: 0.39 eV with the Fermi level in mid-gap (1.86 eV or less at the valence-band top and −2.59 eV at the conduction-band bottom), under the conditions of growth that favour the defect most, with a chemical potential, counted from the element at 0 K, of −9.34 eV for Ca, in equilibrium with solid CaF₂ from the Materials Project, solid PdF₂ from the Materials Project and solid PdF₃ from our own calculations. Under the conditions that favour it least, it costs 0.85 eV more. Where the energy is below zero, the defect would form until it had moved the Fermi level. These energies put the crystal 8 meV per atom above its competing phases of other formulas, which is within the functional's error, so it is taken as level with them, which narrows the chemical potentials' range or fixes them.", "At a charge of −1 the defect can capture an electron from the conduction-band bottom, which frees 1.26 eV. Its luminescence isn't settled, since its levels aren't, so these numbers are only for information. The atoms then move, by 2.6 amu^½ Å in mass-weighted distance, and give 0.76 eV to phonons, so the emission peaks at 0.50 eV. Of that relaxation, 0.31 eV is the correction for the cell's size, mostly for the ions' polarisation beyond it. The motion and its forces are only those within the cell. By the forces that set off that motion, the phonons' mean energy is 48 meV, and so the Huang–Rhys factor is 16. That makes the band 0.45 eV wide at half its height in the cold, and 0.53 eV at 300 K. The two states' parabolas cross 0.08 eV up, which is the classical barrier to capture without light. Any error in HSE06's gap passes into these energies.", "At a charge of +1 at least one starting structure didn't settle, or rearranged the whole cell, and is left out. At a charge of 0 or above, the vacancy's holes can bond the anions around it in many ways. So further starting structures brought those anions together, or moved one towards the empty site. The most promising new structures, if any, were also relaxed in r²SCAN, and count where it finds them clearly lower. A still lower one isn't ruled out.", "These further numbers aren't settled. A state at a charge of 0 isn't counted, since this method can't put a further, loosely held hole on the same footing as the trapped first one. If it is counted, then by r²SCAN's own states, at 0, −1 and −2, without the trapped one, (0/−1) lies 0.22 eV above the valence-band top. A carrier in a wide orbital is counted from its band edge there, and moves with it from r²SCAN to HSE06. The energy of so spread a hole depends on the cell. At its one k-point, the perfect crystal's highest filled level lies 0.07 eV below the valence-band top.", "The remaining notes are on the crystal's structure and ground state.", "Learned potentials relaxed some other structures of this formula and put them higher, and DFT didn't calculate them, so one may still be lower."], "on_the_method": {"known_error": "This sort of defect wasn't checked systematically, but donors' levels deeper than 0.1 eV were 0.4 eV from measured ones on average, and anion vacancies' 0.6 eV; formation energies were 0.5 eV off for Schottky and Frenkel pairs, nearly all in halides, and a like calculation of neutral oxygen vacancies was 0.8 eV off."}}, "run_times": {"this_property": ["Our DFT code, r²SCAN single point (12 atoms, 75 k-points): 8 s on 4 vCPUs (Intel Xeon).", "Our DFT code, HSE06 single point with band energies (12 atoms, 5×5×5 k-mesh, bands at 2 k-points): 30 s on 16 vCPUs (AMD EPYC).", "Our DFT code, r²SCAN single point with band energies (12 atoms, 147 k-points, bands at 4 k-points): 11 s on 4 vCPUs (Intel Xeon).", "Our DFT code, r²SCAN DFPT Γ-point phonons, permittivity and Born charges with their ground state (12 atoms, 147 k-points, further k-points of its own for the field's response): 25 s on 16 vCPUs (AMD EPYC).", "pydefect, finite-size charge corrections, 19 runs: 1 to 3 s each on 4 vCPUs, summing to 38 s.", "Its runs, timed or not, include those on the perfect crystal, and any on an element, but not those behind its hull of competing phases."]}}